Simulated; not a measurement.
{"formula": "MgSnMoO6", "space_group": "P4_2nm", "property": "Mössbauer parameters", "of": {"nucleus": "119Sn"}, "method": {"name": "r²SCAN", "program": "dft", "known_error": "In our tests its isomer shifts missed 27 measured ones by 0.12 mm/s on average, and its splittings were typically a quarter off, and too large for tin(II)."}, "notes": ["The parameters are for atoms at rest. Velocities are for the γ ray of 23.87 keV. The splitting has the sign of eQVzz, for the excited level's tabulated quadrupole moment Q of −132 mb (Stone, IAEA, INDC(NDS)-0833, 2021).", "The isomer shift is against CaSnO₃ or SnO₂, from the density at the nucleus by a straight line that is fitted to the measured shifts of 27 sites. How well it ranks similar crystals hasn't been tested.", "Spin–orbit coupling is left out, which can move the gradients at and beside Sn. In our tests it moved some heavy elements' by next to nothing, and Bi's in Bi₂Se₃ by over half.", "The remaining notes are on the crystal's structure and ground state.", "The gap in r²SCAN is typically 20 to 30% too narrow, by our tests."], "structure": {"cell": {"a": 4.719, "c": 9.175}, "sites": [["Mg", "2a", 0, 0, 0], ["Sn", "2a", 0, 0, 0.3296], ["Mo", "2a", 0, 0, 0.6678], ["O", "4c", 0.1892, 0.1892, 0.508], ["O", "4c", 0.1936, 0.1936, 0.8175], ["O", "4c", 0.2102, 0.2102, 0.1674]], "relaxed_in": "r²SCAN", "starting_structure": "a calculated one from the Alexandria database"}, "values": {"sites": {"Sn": {"isomer_shift_mm_per_s": 0.06, "quadrupole_splitting_mm_per_s": 0.25, "Vzz_1e21_V_per_m2": -2.91, "asymmetry": 0.42, "Vzz_axis": "along c"}}}, "ground_state": {"method": "r²SCAN", "program": "dft", "energy_above_hull_meV_per_atom": 110, "magnetic_order": "none"}, "notes_on_the_results": {"notes": ["By Löwdin's projections, Sn's valence shell holds 0.81 s and 1.45 p electrons, of which the p orbital along the axis of Vzz holds 0.50 electrons, and the two across it 0.48 each on average. These counts move charge from anions to cations, so they compare only between sites with like neighbours, and to about 0.03 electron. In our tests an imbalance of under 0.2 electron followed the gradient poorly. In a few test crystals an s electron was worth about +3.6 mm/s of shift, and a p electron −0.4."]}, "run_times": {"this_property": ["r²SCAN single point with electric field gradients (18 atoms, 192 k-points): 30 s on 4 vCPUs (AMD EPYC).", "r²SCAN single point (18 atoms, 192 k-points): 32 s on 4 vCPUs (AMD EPYC).", "Together these used 4.1 vCPU-minutes."]}}